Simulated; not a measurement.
{"property": "adsorption energy", "adsorbate": "Si(nPr)(OMe)3", "adsorbate_name": "trimethoxy(propyl)silane", "adsorbate_formula": "C6H16O3Si", "surface": "α-cristobalite SiO₂(101) with 4.9 single silanols per nm²", "series": ["Adsorption of Si(nPr)(OMe)3 on hydroxylated crystalline oxides, changing the oxide", "Adsorption of Si(nPr)(OMe)3 on the metals, nitrides and oxides that meet in selective deposition, changing the surface"], "definition": "The energy of the slab with one adsorbate, less those of the relaxed clean slab and the free adsorbate, so that a negative one means binding. It has no zero-point, thermal or spin–orbit term.", "method": "Plane-wave PAW DFT, with a dipole correction and Gaussian smearing of 0.01 eV, extrapolated to none. r²SCAN+rVV10 relaxed the slabs at a cutoff of 570 eV with the Γ point. rev-vdW-DF2, RPBE-D3, HSE06-D3 and ωB97M-V are self-consistent single points on those structures, at 510 eV (570 for ωB97M-V). D3 is the dftd3 library's, with zero damping for RPBE and Becke–Johnson damping for HSE06. The free adsorbate is in a box, at Γ, relaxed from a conformer that the learned potential OrbMol chose. The DFT code's cutoffs are the middle of a smooth edge, and its single points have its search for lower electronic states. The slab's runs have no spin, and that with the adsorbate was tested for a magnetic state.", "slab": "The slab was cut from the bulk crystal, with two sheets of tetrahedra. Its lowest layers are held at the bulk's places, and their cut bonds are capped with H. Its top was annealed with the learned potential PET-MAD-S 1.6, and r²SCAN+rVV10 then chose among several forms. Its cell has 64 O, 32 Si and 16 H, and one adsorbate on one side, which is 0.61 per nm².", "search": "The learned potential PET-MAD with D3 and another learned potential proposed poses from 240 starts and 48 further moves. DFT took a few steps in 10 trials, and went on to relax 3. The search was for the whole molecule, and didn't look for its reactions, whose products may lie much lower. Starts were put in contact, so a barrier may lie between the gas and a structure here.", "known_errors": "Against 14 measured energies of small molecules on hydroxylated silica, r²SCAN+rVV10 failed our check. It missed them by 0.51 eV on average (95% of their mean), mostly binding too strongly, and changes between like cases by 0.30 eV (326%). The other methods' errors in the energies were 83% in rev-vdW-DF2, 78% in RPBE-D3, 101% in HSE06-D3 and 93% in ωB97M-V. All but one of those cases set a powder against the best site of a small patch of glass, which has deep hollows and strained Si. They leave out additions across a Si–O bond, by a rule made after the first results. On quartz, the one crystal, r²SCAN+rVV10's error was 5%. None of those adsorbates had Si. In 76 adsorptions of molecules on silicon and, less often, its oxide and nitride, mostly weak ones, the mean differences from our values corrected to CCSD(T) were 8% (0.05 eV) for r²SCAN+rVV10, 10% for rev-vdW-DF2, 12% for ωB97M-V, 15% for RPBE-D3 and 17% for HSE06-D3. In 70 random cases, two searches that were at least as thorough as this one differed by over 0.05 eV in five (by up to 1.2 eV, or about 50%), and in a sixth only one of them found a minimum with the molecule whole. So a lower structure is missed in a few per cent or more. In 25 cases, 1.3 to 2 times the area moved the energy by 0.02 eV on average (1%), and 0.19 at most. In 27 cases on nine crystalline faces, a slab half as thick again moved it by 0.01 eV on average (1%) and 0.08 at most, but on rutile TiO₂(110) the thickness moved it by up to 0.3 eV (12%).", "adsorption_energy_eV": {"r²SCAN+rVV10": -1.14, "rev-vdW-DF2": -1.0, "RPBE-D3": -0.96, "HSE06-D3": -1.16, "ωB97M-V": -1.15}, "agreement": "The 5 functionals agree on the sign. They span 0.20 eV, or 18% of r²SCAN+rVV10's value.", "log10_of_the_desorption_rate_per_s": {"about": "Only an estimate, which takes the binding energy for the barrier. Its prefactor of 1e16 per second is assumed, and could be off by two or three powers of ten. Each 0.1 eV of error in the energy is about another, and r²SCAN+rVV10 mostly binds too strongly, so the true rate is probably higher, and may lie outside the range. A reaction may come first.", "150 °C": {"r²SCAN+rVV10": 2, "range_over_the_functionals": [2, 5]}, "300 °C": {"r²SCAN+rVV10": 6, "range_over_the_functionals": [6, 8]}}, "in_r²SCAN+rVV10": {"geometry": {"about": "A bond here is a distance within 0.4 Å of the sum of two covalent radii, or 0.3 Å with H.", "binding": "No atom of it is within bonding distance of the surface. It accepts 3 hydrogen bonds.", "hydrogen_bonds_ang": [{"surface O–H···O": 1.77}, {"surface O–H···O": 1.82}, {"surface O–H···O": 1.91}], "height_of_its_lowest_C_over_the_outermost_O_ang": 0.93, "its_most_changed_bonds_free_and_adsorbed_ang": {"C–O": [[1.418, 1.441], [1.418, 1.438], [1.421, 1.437]], "Si–O": [[1.63, 1.645], [1.628, 1.632], [1.643, 1.644]]}, "largest_move_in_the_slab_but_for_H_ang": {"O": 0.39}, "shortest_distance_to_its_periodic_images_ang": 7.21}, "parts_of_the_energy_eV": {"straining_the_slab": 0.37, "straining_the_adsorbate": 0.11, "joining_the_two_in_those_shapes": -1.62}, "rVV10's_term_within_the_whole_eV": -0.43, "bader_charges_e": {"net_on_the_adsorbate's_atoms": 0.06, "at_its_closest_bonds_before_and_after": {"surface H (which had bonds to 1 O)": [0.62, 0.64], "adsorbate O (which had bonds to 1 C and 1 Si)": [-1.41, -1.42]}}, "dipole_of_the_free_adsorbate_debye": 1.21, "shift_of_the_vacuum_level_on_adsorption_eV": -0.83, "other_relaxed_structures": [{"binding": "No atom of it is within bonding distance of the surface. It accepts 3 hydrogen bonds.", "energy_from_the_same_zero_eV": -1.1}], "structure": {"about": "In Å, from the slab's nearest atom, with z along the outward normal.", "cell_ang": [[12.857, 0.0, 0.0], [-2.052, 12.692, 0.0], [0.0, 0.0, 32.0]], "adsorbate": ["Si -2.47 0.03 1.82", "C -3.07 -0.05 5.99", "C -3.26 0.31 4.52", "C -2.28 -0.42 3.60", "H -3.78 0.48 6.63", "H -3.20 -1.12 6.15", "H -2.06 0.22 6.32", "H -4.28 0.07 4.22", "H -3.16 1.39 4.39", "H -1.24 -0.22 3.91", "H -2.41 -1.51 3.71", "C -1.11 2.31 2.13", "O -2.24 1.63 1.55", "H -1.29 2.50 3.20", "H -0.97 3.25 1.61", "H -0.20 1.72 2.02", "C -1.20 -2.16 0.83", "O -1.34 -0.73 0.90", "H -2.02 -2.59 0.25", "H -0.26 -2.38 0.33", "H -1.18 -2.60 1.83", "C -4.94 0.60 0.77", "O -3.99 -0.33 1.34", "H -4.94 1.54 1.31", "H -4.70 0.78 -0.28", "H -5.93 0.15 0.82"], "nearest_atoms_of_the_slab": ["H 0.00 0.00 0.00", "H -2.75 2.71 0.17", "H -4.53 -1.99 0.57", "O 0.73 3.56 -0.18", "H 0.83 2.60 -0.20", "O -8.35 0.44 -0.15", "O -4.49 2.23 -2.46", "O -3.27 -1.06 -1.60", "O 0.46 -4.21 -1.55", "O 0.71 0.28 -0.61", "O -4.78 -2.63 -0.12", "O -2.89 3.32 -0.57", "O -2.12 -4.34 -2.02", "O -5.87 -1.19 -2.04", "O -6.96 2.10 -1.57", "H -8.75 -0.43 -0.10", "O 1.56 -1.85 -2.04", "Si -2.99 2.65 -2.05", "Si -4.56 -2.04 -1.62", "O -2.12 1.28 -2.11", "Si 0.70 -0.48 -2.05", "O -0.79 -0.92 -2.48", "Si -5.97 2.89 -2.57", "Si -0.81 -5.21 -1.63", "O -1.14 -5.89 -0.19", "Si 1.47 -3.40 -2.51", "Si -8.24 1.12 -1.62", "Si -2.26 -0.26 -2.58"]}}, "orbital_levels_from_the_vacuum_eV": {"about": "A thin slab's edges differ from a thick crystal's, and may be those of either face. An empty level within 1.2 eV of the vacuum is left out.", "r²SCAN+rVV10": {"clean_slab_over_the_whole_zone": {"highest_filled": -8.31, "lowest_empty": -1.59}, "free_adsorbate": {"highest_filled": -6.64}, "with_the_adsorbate_on_the_mesh": {"highest_filled": -7.14, "shares_of_those_on_the_adsorbate": [0.94]}}, "HSE06": {"clean_slab_over_the_whole_zone": {"highest_filled": -9.17, "lowest_empty": -1.4}, "free_adsorbate": {"highest_filled": -7.42}, "with_the_adsorbate_on_the_mesh": {"highest_filled": -7.89, "shares_of_those_on_the_adsorbate": [0.95]}}}, "runs_below": "They are those on the slab with its adsorbate, and any that ran out of memory. The references' had like inputs, and are left out with their warnings. The first steps were stopped after six on purpose, which the DFT code can call a failure.", "run_times": ["relaxations with a learned potential, and not DFT (138 atoms): 54 s on one shared H100.", "search for poses with the learned potential PET-MAD-S 1.6.0 and D3 (138 atoms): 1,985 s on 16 vCPUs (AMD EPYC).", "r²SCAN+rVV10 first steps from several poses in the DFT code, 3 runs (138 atoms): 278 to 485 s each on 8 vCPUs (AMD EPYC, Intel Xeon).", "r²SCAN+rVV10 relaxation, 3 runs (138 atoms): 52 to 338 s each on 8 vCPUs (AMD EPYC, Intel Xeon).", "run in the DFT code that needed more memory, 2 runs: 95 to 97 s each on 8 vCPUs (AMD EPYC).", "r²SCAN+rVV10 single point, 2 runs (138 atoms): 60 to 133 s each on 16 vCPUs (AMD EPYC).", "rev-vdW-DF2 and RPBE single points (138 atoms): 73 s on 8 vCPUs (AMD EPYC).", "HSE06 single point (138 atoms): 14 s on one H200.", "ωB97M-V single point (138 atoms): 20 s on one H200."]}